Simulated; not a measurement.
{"formula": "TiNb5C6", "space_group": "C2/m", "property": "orbital make-up of the electronic states", "method": {"name": "r²SCAN, with Löwdin's projections of the states", "program": "our DFT code", "known_error": "In our tests on 61 crystals, our DFT code and VASP agreed within 0.05 eV on a centre and 1 point on a share nine times in ten, but another choice of orbitals often changes a share by 10 to 60% of itself, and typically moves a centre by 0.1 eV, or by 0.3 for an early metal's d and 0.7 for a metal's p."}, "notes": ["Our DFT code projects the states on free atoms' orbitals, made orthogonal by Löwdin's method, and our own script averages over energy, so counts and shares are approximate.", "A shell's centre is the mean energy of the middle 80% of its filled states, over all its element's atoms, and its marks are the means around their 10% and 90% points. Its count includes its share of the bonds, so a formally empty shell has one too.", "Energies are from the Fermi level, and states are counted down to −17 eV. A shell may have gaps between its marks, so its centre is a mean and needn't be a level. Weight in a distant band can pull a mark far out, and the centre too.", "Densities of states are of both spins, and are converged to about 5%, except beside narrow peaks and in dips. Those at the Fermi level are averaged over about 0.1 eV, so beside a steep edge they take in its tail.", "The rest of the states lies in shells that aren't named, such as most elements' outer s, or in no orbital, as between the atoms. Most metals' empty p shells aren't projected on, so their neighbours' counts and shares take in part of that weight."], "values": {"filled_shells": {"Ti 3d": {"electrons_per_atom": 2.7, "centre_eV": -3.81, "lower_mark_eV": null, "upper_mark_eV": -0.9}, "Nb 4d": {"electrons_per_atom": 3.9, "centre_eV": null, "lower_mark_eV": null, "upper_mark_eV": -1.2}, "C 2p": {"electrons_per_atom": 3.3, "centre_eV": -4.35, "lower_mark_eV": -6.2, "upper_mark_eV": -1.8}}, "states_at_the_fermi_level_per_eV_per_atom": 0.35, "mean_states_per_eV_per_atom_in_ranges_from_the_fermi_level": {"−1.5 to 0 eV": 0.26, "−0.3 to 0 eV": 0.33, "0 to 0.3 eV": 0.34, "0 to 1.5 eV": 0.46}, "shares_at_the_fermi_level_percent": {"Nb 4d": 60, "C 2p": 24, "Ti 3d": 12, "the rest": 4}, "states_at_the_fermi_level_per_eV_per_atom_of_its_element": {"Ti 3d": 0.51, "Nb 4d": 0.5, "C 2p": 0.16}}, "structure": {"cell": {"a": 5.459, "b": 9.459, "c": 5.459, "beta": 109.46}, "sites": [["Ti", "2a", 0, 0, 0], ["Nb", "2d", 0, 0.5, 0.5], ["Nb", "4g", 0, 0.3334, 0], ["Nb", "4h", 0, 0.1652, 0.5], ["C", "4i", 0.2468, 0, 0.7533], ["C", "8j", 0.2473, 0.1646, 0.2481]], "relaxed_in": "r²SCAN", "starting_structure": "a calculated one from the Alexandria database"}, "ground_state": {"method": "r²SCAN", "program": "our DFT code", "energy_above_hull_meV_per_atom": 0, "magnetic_order": "none"}, "notes_on_the_results": {"notes": ["Part of Nb 4d lies far down, among the s bands, which pull its lower mark down to −10.4 eV, and can pull its centre too, which comes out at −4.67 eV, so neither is given as a value.", "Part of Ti 3d lies far down, among the s bands, which pull its lower mark down to −8.6 eV, so that isn't given as a value.", "Within 1.5 eV of the Fermi level the density of states, per eV and atom and averaged over about 0.1 eV, is highest (0.66) at +1.45 eV. Within 1.5 eV of the Fermi level it is lowest (0.15) at the lower end of that range."]}, "run_times": {"this_property": ["Our DFT code, r²SCAN single point with density of states (12 atoms, 448 k-points, 2,925-point k-mesh for the density of states): 33 s on 16 vCPUs (AMD EPYC)."]}}